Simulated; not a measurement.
{"property": "core-level binding energies and their shifts (XPS)", "surface": "bare CoSi₂(111), ending in a Si–Co–Si trilayer", "species": "HNEt2 (diethylamine), adsorbed whole. Its N is bonded to 1 Si of the surface.", "structure_from": "r²SCAN+rVV10 in our DFT code relaxed it, after a search with a learned potential. It's the lowest structure found in which the adsorbate stays whole, and its reactions, which may lead lower, weren't searched for. In that functional it lies at -1.56 eV from the clean slab and the free adsorbate.", "series": ["Core levels after adsorption of the secondary amines on bare CoSi₂(111), ending in a Si–Co–Si trilayer, changing the alkyl groups", "Core levels after adsorption of HNEt2 on bare silicides and aluminides, changing the compound"], "slab": "The slab was cut from the bulk crystal, with 3 Si–Co–Si trilayers. The lowest is held at the bulk's places. Here its cell has 54 Si, 27 Co, 4 C, N and 11 H in all, on 1.10 nm², which makes 0.91 of the added species per nm².", "definition": "A binding energy is the energy that takes one electron out of that atom's core shell, with the other electrons relaxed and the nuclei held, as in the main line of an X-ray photoelectron spectrum (XPS). It counts from the Fermi level. For a shift from a gas, the clean face's work function is added. A shift is this line less the other, so that a positive one is a higher binding energy. Its initial-state part is the change in the depth of the shell's Kohn–Sham level without a hole, and its final-state part is the rest, which is negative where the hole is better screened. Satellites, multiplets and vibrations are left out.", "method": "Plane-wave PAW DFT in VASP 6.6.1, in r²SCAN, RPBE and PBEsol, all on that one structure, with a cutoff of 450 eV, real-space projectors, Gaussian smearing of 0.15 eV, a shifted 3×3 mesh, and the Coulomb kernel cut off across the vacuum. The PAW files are Si_GW, Co, C, N_GW and H. Each energy is the difference of two self-consistent total energies, with and without the hole (ΔSCF). The hole is spherical and has no spin, and the rest of the core is frozen. The runs have no spin. The electron goes to the Fermi level. Our own classical correction, for a charge and its mirror image with the calculated dipole, takes out the repulsion of the hole's periodic images. Charges are Bader's, from critic2, and count the hole's own. They're only a rough guide to a shift, since a hole makes its atom's basin swell, and the border between two atoms of one element moves easily. So a species' gain of Bader electrons overstates what the hole draws from the slab, most of all where its atom is bonded to the surface. A bond here is a distance within about 0.4 Å of the sum of two covalent radii.", "scale": "The calculation gives only differences, so each functional is made to match one measured line of each element, which no shift depends on: N 1s at 405.52 eV in NH3 gas (as given by Jana and Herbert, 2023); C 1s at 290.84 eV in CH4 gas (as given by Wang and Chong, 2025); Si 2p3/2 at 107.1 eV in SiH4 gas (our estimate from the 107.3 eV that Ozaki et al., 2016 give for Si 2p, which we take for the doublet's centre); Co 2p3/2 at 778.06 eV from the Fermi level in CoTe₂ (as given by Shelke et al., 2025).", "known_errors": "Our lab check was on faces of metals, clean and with atoms or small molecules. r²SCAN missed 19 measured shifts of the substrate's own top atoms by 0.07 eV on average, or 20% of their mean size (RPBE by 0.06 eV and PBEsol by 0.06 eV), and by 0.1 at most, and had the right sign in 15 of the 15 of 0.2 eV or more. It missed 34 binding energies by 0.20 eV on average, or 0.05% (RPBE by 0.26 eV and PBEsol by 0.27 eV), and by 0.7 at most. In a change of those from one species or surface to another it missed by 0.29 eV, or 23% of the changes' mean size. That met our own marks. It had no case like this one, with such a species on this sort of substrate, so these values' errors may be larger. The scale of Co is set in a metallic crystal, and carries over to other materials less well. On such scales r²SCAN's binding energies of gases were off from measurements by -0.1 to +0.1 eV for Sn, -1.2 to -0.3 eV for Ti, -1.1 to -0.3 eV for Cr, +0.3 to +0.4 eV for Fe and +0.2 to +0.9 eV for Co (at most 0.3%), and no other element was tested. A distance between such a line and another element's has that error too, and shifts between like compounds should be surer. On the molecules by which we chose the PAW files, r²SCAN's shifts differed on average from those of all-electron PySCF, whose whole core relaxes, by 0.04 eV for N (1%; 8 molecules; 0.02 eV in the final-state part alone), 0.05 eV for C (1%; 10 molecules; 0.03 eV in the final-state part alone), 0.18 eV for Si (7%; 6 molecules; 0.11 eV in the final-state part alone) and 0.04 eV for Co (5%; 2 molecules; 0.17 eV in the final-state part alone). In tests on Al, Cu or Ru, a line moved by 0.02 eV on average and 0.07 at most with the holes twice as far apart, at the same coverage (6 holes, in PBEsol); by 0.01 eV on average and 0.02 at most with a finer k-mesh (6 holes, in PBEsol); by 0.04 eV on average and 0.14 at most with a cutoff of 600 eV and exact projectors (6 holes, in r²SCAN). At the top of a tall species the holes' distance moved one by 0.11 eV. No thicker slab of a metal was tested. No shift of a surface species from a free molecule was checked against measurements, and such a one also has the error of the face's vacuum level. The lines are for this coverage, and include the field of the species in the other cells. In three PBEsol tests outside metals, a quarter of the coverage moved a line by 0.14 to 0.37 eV, or 14 to 27% of the species' change to the vacuum level. A line also depends on its structure: bonds 0.02 Å shorter moved one molecule's Hf 4f by 0.22 eV.", "substrate": {"about": "Its own lines are of a hole in a supercell of 81 atoms of the bulk crystal, at the slab's calculated lattice. The scales' crystals have lattices of their own, so even a pure metal's line can differ a little from the one that sets its scale.", "binding_energy_eV": {"Co 2p3/2": {"r²SCAN": 778.54, "RPBE": 778.61, "PBEsol": 778.59}, "Si 2p3/2": {"r²SCAN": 99.39, "RPBE": 99.5, "PBEsol": 99.58}}, "clean_face's_work_function_eV": {"r²SCAN": 5.29, "RPBE": 5.06, "PBEsol": 5.2}, "work_function_with_the_species_in_r²SCAN_eV": 3.87}, "lines": [{"line": "N 1s", "atom": "N1", "which_is": "N in HNEt2, bonded to H and 2 C, and to Si of the surface", "atoms_like_it_with_itself": 1, "bond_lengths_ang": {"H": [1.02], "C": [1.5, 1.51], "surface Si": [1.97]}, "height_over_the_clean_face's_outermost_heavy_atom_ang": 1.9, "binding_energy_eV": {"r²SCAN": 400.46, "RPBE": 400.5, "PBEsol": 400.55}, "shifts": [{"from": "free HNEt2's N bonded to H and 2 C", "eV": {"r²SCAN": 1.31, "RPBE": 1.16, "PBEsol": 1.21}, "initial-state_part_in_r²SCAN_eV": 4.05, "final-state_part_in_r²SCAN_eV": -2.74}], "in_r²SCAN": {"bader_charge_without_and_with_the_hole_e": [-1.32, -1.28], "species'_gain_of_bader_electrons_with_the_hole": 0.32, "correction_for_the_hole's_images_already_included_eV": -0.05}}, {"line": "C 1s", "atom": "C2", "which_is": "C in HNEt2, bonded to 2 H, N and C", "atoms_like_it_with_itself": 2, "bond_lengths_ang": {"H": [1.09, 1.09], "N": [1.5], "C": [1.51]}, "height_over_the_clean_face's_outermost_heavy_atom_ang": 2.6, "binding_energy_eV": {"r²SCAN": 285.93, "RPBE": 285.96, "PBEsol": 285.95}, "shifts": [{"from": "free HNEt2's C bonded to 2 H, N and C", "eV": {"r²SCAN": -0.02, "RPBE": -0.16, "PBEsol": -0.14}, "initial-state_part_in_r²SCAN_eV": 2.15, "final-state_part_in_r²SCAN_eV": -2.17}], "in_r²SCAN": {"bader_charge_without_and_with_the_hole_e": [0.27, -0.8], "species'_gain_of_bader_electrons_with_the_hole": 0.34, "correction_for_the_hole's_images_already_included_eV": -0.09}}, {"line": "C 1s", "atom": "C3", "which_is": "C in HNEt2, bonded to 3 H and C", "atoms_like_it_with_itself": 2, "bond_lengths_ang": {"H": [1.09, 1.09, 1.09], "C": [1.51]}, "height_over_the_clean_face's_outermost_heavy_atom_ang": 3.3, "doubt": "With a hole in every cell the work function is under 2 eV, so the species probably draws too many electrons. In one such test, putting the holes twice as far apart cut those by 30%, and the line by 0.11 eV.", "binding_energy_eV": {"r²SCAN": 285.3, "RPBE": 285.39, "PBEsol": 285.32}, "shifts": [{"from": "free HNEt2's C bonded to 3 H and C", "eV": {"r²SCAN": 0.05, "RPBE": -0.07, "PBEsol": -0.06}, "initial-state_part_in_r²SCAN_eV": 1.8, "final-state_part_in_r²SCAN_eV": -1.75}], "in_r²SCAN": {"bader_charge_without_and_with_the_hole_e": [0.03, -1.13], "species'_gain_of_bader_electrons_with_the_hole": 0.28, "range_of_the_like_atoms'_initial-state_shifts_from_this_one_eV": [0.0, 0.19], "correction_for_the_hole's_images_already_included_eV": -0.17}}, {"line": "Si 2p3/2", "atom": "Si4", "which_is": "surface Si bonded to 3 Co and 3 Si, and to N of the species", "atoms_like_it_with_itself": 1, "bond_lengths_ang": {"Co": [2.27, 2.29, 2.3], "Si": [2.59, 2.6, 2.6], "species N": [1.97]}, "height_over_the_clean_face's_outermost_heavy_atom_ang": 0.0, "binding_energy_eV": {"r²SCAN": 99.43, "RPBE": 99.53, "PBEsol": 99.62}, "shifts": [{"from": "the substrate's own line", "eV": {"r²SCAN": 0.05, "RPBE": 0.03, "PBEsol": 0.04}, "initial-state_part_in_r²SCAN_eV": 0.09, "final-state_part_in_r²SCAN_eV": -0.04}], "in_r²SCAN": {"bader_charge_without_and_with_the_hole_e": [0.88, 0.02], "correction_for_the_hole's_images_already_included_eV": 0.0}}], "agreement_of_the_functionals": {"shifts_whose_sign_they_agree_on": 1, "shifts_whose_sign_they_disagree_on": 0, "other_shifts_within_0.1_eV_of_zero_in_one_or_more": 3, "their_mean_span": "0.11 eV, or 29% of the shifts' mean size"}, "clean_face's_top_atoms'_binding_energies_in_r²SCAN_eV": ["Si bonded to 3 Co and 3 Si, 0.0 Å deep: 98.54", "Si bonded to 4 Co and 3 Si, 1.4 Å deep: 99.23", "Si bonded to 4 Co, 2.9 Å deep: 99.33"], "structure": {"about": "In Å, with z along the outward normal. The atoms with lines are numbered, and the rest of the species and the slab's nearest atoms follow.", "cell_ang": [[11.259, 0.0, 0.0], [-5.629, 9.75, 0.0], [0.0, 0.0, 23.0]], "atoms": ["N1 0.00 0.00 0.00", "C2 -1.26 -0.41 0.69", "C3 2.03 0.41 1.41", "Si4 -0.05 -0.22 -1.95", "C 1.22 -0.61 0.64", "C -1.33 0.04 2.13", "H 2.37 1.20 0.74", "H 1.47 0.86 2.22", "H 2.92 -0.07 1.82", "H 1.82 -1.06 -0.15", "H 0.87 -1.42 1.28", "H 0.08 1.02 0.08", "H -1.33 -1.49 0.59", "H -2.08 0.03 0.12", "H -2.29 -0.25 2.55", "H -0.55 -0.41 2.75", "H -1.25 1.13 2.21", "Co -0.06 -2.40 -2.62", "Co -1.94 0.86 -2.68", "Co 1.83 0.86 -2.69", "Si -0.05 1.95 -3.36", "Si 1.83 -1.33 -3.35", "Si -1.94 -1.33 -3.36", "Si -3.82 -0.22 -1.99", "Si 3.71 -0.22 -1.99", "Si 1.81 -3.48 -1.93", "Si -1.93 -3.48 -1.93", "Si 1.83 3.01 -1.95", "Co 3.70 -2.40 -2.57", "Si -1.95 3.01 -1.94"]}, "run_times": ["the ground state of a slab in VASP, in PBEsol and then RPBE and then r²SCAN (97 atoms): 2,192 s on 16 vCPUs (AMD EPYC).", "a core hole of a slab in VASP, in PBEsol and then RPBE and then r²SCAN, 4 runs (97 atoms): 1,131 to 1,907 s each on 16 vCPUs (AMD EPYC, Intel Xeon)."]}